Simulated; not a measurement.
{"material": "amorphous SiO₂/largely crystalline HfO₂ with an oxide layer of 50% La and 50% Nb", "family": "dipole layers between amorphous silica and largely crystalline hafnia", "design": {"dopant": "La", "codopant": "Nb", "share": 50}, "added_cations_1e14_per_cm2": {"La": 3.63, "Nb": 3.63}, "method": "Learned potentials made this structure. NEP89 quenched the two films, and PET-MAD relaxed them, and then, with every mass set to 25 u, melted the middle of the stack at 5000 K, held it at 3200 K for 4.5 ps, cooled it to 1400 K in 9 ps and then to 100 K, and relaxed it. r²SCAN at 500 eV (PAW, Γ point, dipole correction) then relaxed it for up to 12 steps, towards 0.12 eV/Å. Atoms tagged 0 stayed where the potentials put them, and those tagged 2 moved as one body. The undoped stacks' and crystalline oxides' values were calculated beforehand in the DFT code, with the same PAW files. A threshold shift is the vacuum step of a blank, which is the same stack with a layer of HfO₂, less this stack's.", "check_against_measurements": "This method missed its check: for six elements, differences between mean shifts were 0.32 V off, where 0.25 was allowed and predicting no change gives 0.44. That supports a large change's direction, and not its size. The other quantities are unchecked. No measured shift was compared for Nb.", "limits": "There is no silicon channel, gate metal or fixed charge, and the layer was put at the interface by hand. The potentials have no explicit long-range electrostatics. PET-MAD's energies favour large dipoles more than r²SCAN's do, so it probably exaggerates differences between layers. The slab's free faces can set its gap. The melt's height is fixed by an assumed volume for each oxide, which the added thickness mostly repeats.", "note": "This is one small glass. Its step scatters from glass to glass by 0.6 to 1.2 V, depending on the layer, so only the mean of many is a prediction. A state's shares are as the DFT code divides it among the atoms, and another division would give other shares.", "zero_of_the_shifts": "The blank only adds HfO₂ to HfO₂, which should shift nothing, yet its vacuum step lies 0.26 ± 0.05 V from that of the stack with no layer, for an unknown cause. So the zero of these shifts is unsure by about that much, and those from the blank were mostly more negative than the measured ones.", "threshold_shift_of_all_cells_V": {"mean": -0.347, "standard_error": 0.067, "cells": 127, "mean_from_the_stack_with_no_layer": -0.077}, "r2SCAN": {"vacuum_step_hafnia_less_silica_eV": -0.521, "slab_gap_eV": 3.976, "highest_filled_state_shares": {"O": 0.95, "Si": 0.0, "Hf": 0.03, "La": 0.01, "Nb": 0.01}, "lowest_empty_state_shares": {"O": 0.33, "Si": 0.0, "Hf": 0.02, "La": 0.03, "Nb": 0.61}, "threshold_shift_V": -1.27, "largest_force_left_eV_per_angstrom": 1.32, "dopants": {"La": {"effective_coordination_number": 5.78, "oxygen_bond_angstrom": 2.436, "share_of_its_oxygens_on_Si": 0.05, "share_of_its_oxygens_on_Hf": 0.64}, "Nb": {"effective_coordination_number": 4.26, "oxygen_bond_angstrom": 1.898, "share_of_its_oxygens_on_Si": 0.06, "share_of_its_oxygens_on_Hf": 0.38}}, "Si_O_Si_bridges": 47, "oxygens_on_one_Si": 2, "O_O_bonds": 0}, "structure_from_the_learned_potentials": {"cell_angstrom": [10.5, 10.5, 30.0], "elements": "O O Si O Si O Si O O O O Si O Si O O Si O O O O O O Si O O O O Si O O O Si Si Si O O Si O O Si O Si O O Si Si O O Si O Si Si O Si Si O O O O O O O O O O O Si O O Si Si Hf O O Hf O Hf Hf O O O O O O Hf O Hf O O O O O Hf Hf O Hf Hf O O Hf Hf O O Hf Hf Hf O O Hf O Hf O O O O O O Hf Hf O O O Hf O Hf O O O O O O O O O O O O Hf O O O Hf Hf O O O O O O O O O La La La Nb Nb O O La Nb O O Nb O O O", "tags": "111000110001001010101111110011110111101001001100010100001011100110110101222222112212222211212222122111211211212111222212121211211121111121121121111111111111111111111111", "positions_angstrom": [[7.166, 2.886, 10.602], [3.353, 5.634, 10.194], [0.699, 7.357, 11.45], [10.055, 2.446, 9.173], [4.059, 4.326, 6.223], [10.076, 6.903, 8.015], [3.321, 6.379, 11.625], [4.985, 2.473, 17.012], [9.13, 8.247, 6.137], [6.52, 6.773, 7.978], [8.006, 0.011, 6.069], [4.443, 9.013, 10.817], [5.602, 4.932, 6.158], [1.937, 6.441, 5.916], [0.579, 8.971, 11.65], [5.473, 0.71, 6.806], [6.163, 5.649, 12.019], [7.048, 4.171, 8.21], [7.08, 6.939, 12.361], [9.766, 10.467, 7.922], [9.228, 0.319, 10.41], [5.566, 8.144, 10.075], [3.531, 9.745, 9.696], [3.051, 0.782, 9.638], [4.806, 3.54, 9.588], [9.716, 6.763, 11.737], [3.003, 5.303, 5.377], [2.064, 6.485, 7.541], [9.823, 10.02, 11.705], [6.823, 4.36, 12.707], [2.008, 3.534, 9.64], [4.594, 5.789, 12.457], [3.913, 1.186, 6.65], [8.323, 7.62, 11.594], [6.363, 3.953, 9.662], [4.996, 10.045, 11.932], [1.775, 6.378, 12.277], [9.46, 9.825, 6.432], [6.352, 5.397, 10.424], [7.665, 1.368, 8.263], [1.809, 9.397, 6.173], [8.084, 7.779, 9.99], [6.841, 5.403, 7.155], [6.835, 9.361, 8.182], [8.588, 9.09, 12.253], [0.856, 2.518, 10.149], [6.793, 7.977, 9.037], [0.389, 10.054, 5.648], [3.007, 0.001, 5.94], [4.456, 1.069, 12.243], [3.948, 2.685, 5.931], [3.4, 4.298, 9.28], [1.074, 7.456, 8.376], [0.328, 6.162, 5.61], [9.141, 1.09, 8.938], [9.542, 6.713, 6.488], [0.272, 0.32, 15.792], [3.537, 4.511, 7.704], [3.931, 1.548, 10.77], [8.496, 2.412, 12.9], [1.228, 7.268, 9.937], [3.166, 1.264, 8.095], [1.465, 8.93, 7.736], [0.338, 2.916, 11.64], [3.5, 7.966, 11.566], [2.218, 7.992, 5.411], [10.342, 0.588, 12.813], [7.069, 2.835, 12.242], [8.254, 5.712, 6.375], [1.511, 1.025, 10.104], [6.946, 0.243, 7.312], [10.121, 2.215, 12.928], [9.861, 8.86, 24.185], [2.857, 2.363, 22.616], [8.106, 4.767, 24.612], [8.11, 0.953, 23.097], [9.855, 2.365, 22.614], [4.608, 0.953, 23.1], [4.644, 5.13, 19.406], [1.101, 1.139, 20.984], [2.858, 7.611, 22.6], [1.109, 10.005, 24.617], [8.06, 9.069, 20.603], [8.112, 10.009, 24.618], [9.859, 5.084, 22.797], [6.36, 8.862, 24.189], [6.358, 10.338, 22.808], [1.111, 6.199, 23.08], [6.56, 4.126, 19.454], [9.367, 3.848, 19.35], [4.606, 10.008, 24.623], [4.573, 1.223, 20.956], [9.864, 7.611, 22.597], [2.86, 3.616, 24.198], [6.358, 3.62, 24.193], [8.107, 2.323, 24.569], [2.9, 2.519, 20.457], [9.857, 3.617, 24.196], [9.86, 10.338, 22.801], [3.172, 3.908, 15.132], [1.089, 10.367, 19.172], [8.142, 5.38, 18.894], [4.61, 2.321, 24.573], [2.854, 1.131, 16.12], [6.306, 8.033, 20.468], [1.109, 0.952, 23.096], [10.006, 2.459, 20.564], [1.105, 6.442, 20.958], [1.109, 7.563, 24.556], [9.876, 7.745, 20.411], [1.109, 4.761, 24.613], [1.221, 5.085, 19.068], [0.748, 4.332, 17.234], [4.513, 8.912, 20.105], [6.359, 5.084, 22.792], [8.112, 7.569, 24.551], [6.354, 2.364, 22.613], [2.861, 5.081, 22.799], [2.876, 7.754, 20.488], [8.11, 6.202, 23.078], [8.024, 6.726, 17.265], [4.61, 4.766, 24.614], [2.191, 9.231, 17.919], [2.859, 8.86, 24.188], [2.618, 1.184, 18.957], [8.078, 0.012, 19.055], [1.105, 2.318, 24.57], [4.569, 6.468, 20.994], [6.21, 6.622, 19.062], [6.688, 7.129, 15.334], [6.361, 7.614, 22.599], [10.005, 1.227, 18.925], [3.045, 3.943, 18.89], [2.306, 9.396, 14.634], [1.196, 8.951, 20.566], [6.442, 1.183, 18.998], [4.612, 7.568, 24.551], [10.038, 6.378, 18.95], [6.198, 2.43, 20.531], [2.859, 10.336, 22.804], [1.162, 3.688, 20.564], [2.837, 6.456, 18.968], [4.609, 6.2, 23.078], [5.937, 7.486, 17.163], [3.232, 1.154, 13.283], [0.401, 2.582, 14.306], [3.061, 6.674, 15.558], [4.558, 3.704, 20.851], [5.802, 1.914, 12.671], [8.169, 6.448, 20.826], [9.264, 5.486, 14.688], [4.448, 8.728, 16.688], [8.144, 1.452, 20.898], [9.339, 8.91, 16.383], [4.51, 0.247, 18.002], [1.231, 5.253, 15.174], [4.708, 3.984, 16.108], [2.498, 8.288, 16.156], [0.708, 7.59, 16.144], [9.828, 9.15, 18.726], [9.677, 2.386, 16.819], [1.855, 0.776, 14.758], [8.362, 0.372, 17.072], [8.162, 4.241, 17.037], [7.729, 5.49, 15.631], [6.688, 9.04, 18.353], [4.99, 5.52, 17.278], [6.284, 4.299, 15.107]]}, "structure_after_r2SCAN": {"cell_angstrom": [10.5, 10.5, 30.0], "elements": "O O Si O Si O Si O O O O Si O Si O O Si O O O O O O Si O O O O Si O O O Si Si Si O O Si O O Si O Si O O Si Si O O Si O Si Si O Si Si O O O O O O O O O O O Si O O Si Si Hf O O Hf O Hf Hf O O O O O O Hf O Hf O O O O O Hf Hf O Hf Hf O O Hf Hf O O Hf Hf Hf O O Hf O Hf O O O O O O Hf Hf O O O Hf O Hf O O O O O O O O O O O O Hf O O O Hf Hf O O O O O O O O O La La La Nb Nb O O La Nb O O Nb O O O", "tags": "111000110001001010101111110011110111101001001100010100001011100110110101222222112212222211212222122111211211212111222212121211211121111121121121111111111111111111111111", "positions_angstrom": [[7.14, 2.947, 10.599], [3.327, 5.697, 10.169], [0.69, 7.389, 11.459], [10.055, 2.446, 9.173], [4.059, 4.326, 6.223], [10.076, 6.903, 8.015], [3.32, 6.418, 11.616], [5.177, 2.103, 17.731], [9.13, 8.247, 6.137], [6.52, 6.773, 7.978], [8.006, 0.011, 6.069], [4.454, 8.985, 10.748], [5.602, 4.932, 6.158], [1.937, 6.441, 5.916], [0.577, 8.998, 11.688], [5.473, 0.71, 6.806], [6.173, 5.689, 12.052], [7.048, 4.171, 8.21], [7.063, 6.998, 12.38], [9.766, 10.467, 7.922], [9.242, 0.315, 10.404], [5.497, 8.06, 9.98], [3.476, 9.712, 9.688], [3.028, 0.758, 9.616], [4.792, 3.613, 9.627], [9.704, 6.796, 11.739], [3.003, 5.303, 5.377], [2.064, 6.485, 7.541], [9.82, 10.058, 11.738], [6.848, 4.41, 12.793], [2.003, 3.55, 9.66], [4.586, 5.778, 12.428], [3.913, 1.186, 6.65], [8.318, 7.661, 11.608], [6.355, 4.006, 9.664], [5.189, 10.044, 11.728], [1.78, 6.407, 12.256], [9.46, 9.825, 6.432], [6.393, 5.423, 10.463], [7.665, 1.368, 8.263], [1.809, 9.397, 6.173], [8.066, 7.812, 10.008], [6.841, 5.403, 7.155], [6.835, 9.361, 8.182], [8.58, 9.123, 12.259], [0.848, 2.526, 10.163], [6.793, 7.977, 9.037], [0.389, 10.054, 5.648], [3.007, 0.001, 5.94], [4.571, 1.016, 12.085], [3.948, 2.685, 5.931], [3.38, 4.335, 9.29], [1.074, 7.456, 8.376], [0.328, 6.162, 5.61], [9.141, 1.09, 8.938], [9.542, 6.713, 6.488], [1.482, 0.764, 16.054], [3.537, 4.511, 7.704], [3.972, 1.535, 10.673], [8.427, 2.359, 12.775], [1.208, 7.313, 9.94], [3.166, 1.264, 8.095], [1.465, 8.93, 7.736], [0.342, 2.899, 11.659], [3.544, 8.002, 11.618], [2.218, 7.992, 5.411], [10.284, 0.624, 12.854], [7.035, 2.88, 12.223], [8.254, 5.712, 6.375], [1.511, 1.037, 10.11], [6.946, 0.243, 7.312], [10.035, 2.233, 12.922], [10.08, 8.18, 24.069], [3.076, 1.683, 22.501], [8.325, 4.087, 24.496], [8.329, 0.273, 22.981], [10.075, 1.685, 22.498], [4.827, 0.273, 22.984], [4.857, 4.39, 19.324], [1.304, 0.457, 20.864], [3.077, 6.931, 22.484], [1.328, 9.325, 24.501], [8.333, 8.427, 20.501], [8.331, 9.329, 24.502], [10.079, 4.404, 22.682], [6.579, 8.182, 24.073], [6.577, 9.658, 22.692], [1.33, 5.518, 22.964], [6.876, 3.465, 19.476], [9.67, 3.22, 19.217], [4.825, 9.328, 24.507], [4.824, 0.503, 20.755], [10.083, 6.931, 22.482], [3.079, 2.936, 24.082], [6.578, 2.94, 24.077], [8.326, 1.643, 24.453], [3.099, 1.851, 20.344], [10.077, 2.937, 24.08], [10.08, 9.658, 22.686], [3.213, 2.8, 15.379], [1.318, 9.717, 19.066], [8.346, 4.692, 18.791], [4.83, 1.641, 24.458], [4.498, 0.433, 15.904], [6.616, 7.331, 20.342], [1.328, 0.272, 22.98], [10.213, 1.773, 20.459], [1.292, 5.76, 20.82], [1.328, 6.882, 24.44], [10.114, 7.112, 20.317], [1.329, 4.081, 24.498], [1.381, 4.443, 19.062], [0.945, 3.812, 17.166], [4.792, 8.208, 20.012], [6.578, 4.404, 22.676], [8.331, 6.889, 24.435], [6.574, 1.684, 22.497], [3.08, 4.401, 22.684], [3.122, 7.094, 20.353], [8.329, 5.522, 22.962], [8.024, 6.038, 17.09], [4.83, 4.085, 24.498], [2.455, 8.556, 17.879], [3.078, 8.18, 24.072], [2.835, 0.537, 18.83], [8.398, -0.722, 18.857], [1.324, 1.638, 24.454], [4.747, 5.746, 20.878], [6.385, 5.883, 18.963], [6.545, 6.208, 15.192], [6.58, 6.934, 22.483], [10.211, 0.559, 18.827], [3.145, 3.331, 18.904], [2.684, 9.046, 14.796], [1.452, 8.292, 20.475], [6.848, 0.496, 18.83], [4.832, 6.888, 24.435], [10.174, 5.789, 18.786], [6.455, 1.711, 20.394], [3.078, 9.656, 22.688], [1.347, 3.006, 20.544], [3.039, 5.825, 18.828], [4.829, 5.52, 22.963], [5.999, 6.679, 17.071], [3.354, 0.927, 13.13], [-0.027, 2.845, 14.326], [3.327, 6.038, 15.397], [4.79, 2.971, 20.734], [5.771, 1.963, 12.597], [8.368, 5.812, 20.71], [9.273, 5.37, 14.7], [4.658, 8.028, 16.735], [8.372, 0.786, 20.822], [9.425, 7.79, 16.429], [4.828, -0.52, 18.213], [1.408, 4.671, 15.131], [4.85, 3.08, 16.252], [2.784, 7.646, 16.106], [1.003, 6.947, 16.052], [10.13, 8.44, 18.667], [9.996, 1.895, 16.748], [2.936, 0.518, 15.005], [8.867, -0.557, 16.854], [8.358, 3.643, 16.899], [7.758, 4.759, 15.425], [6.974, 8.277, 18.284], [5.076, 4.787, 17.155], [6.41, 3.288, 15.149]]}, "run_times": ["melt and quench of 2 cells with the learned potential PET-MAD, 64 runs (168 atoms): 2,417 to 5,120 s each on 4 vCPUs (AMD EPYC, Intel Xeon).", "r²SCAN relaxation, 127 runs (168 atoms): 125 to 1,059 s each on 16 vCPUs (AMD EPYC, Intel Xeon).", "HSE06 single point, 4 runs (168 atoms): 414 to 1,059 s each on 16 vCPUs (AMD EPYC, Intel Xeon)."]}